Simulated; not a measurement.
{"formula": "AgScSi2O6", "space_group": "C2/c", "property": "band gap under pressure", "method": {"name": "r²SCAN, from cells of slightly less and more volume with the shape and atoms relaxed, at 0 K", "program": "dft", "known_error": "In our tests of r²SCAN on nine mostly stiff crystals without moments, the gap's dE/d ln V was on average 1.0 eV from the measured one and its dE/dP 7 meV per GPa, though a soft crystal's error per GPa can be many times that."}, "notes": ["The remaining notes are on the crystal's structure and ground state.", "r²SCAN puts Cu's and Ag's filled d levels too high, so such a compound's gap is typically 0.8 to 1.5 eV too narrow, and can close."], "values": {"gap_slope_with_pressure_meV_per_GPa": 29.6, "gap_slope_with_log_volume_eV": -3.59, "least_direct_gap_slope_with_log_volume_eV": -2.81, "hydrostatic_bulk_modulus_GPa": 121}, "structure": {"cell": {"a": 9.918, "b": 9.191, "c": 5.36, "beta": 106.77}, "sites": [["Ag", "4e", 0, 0.2037, 0.25], ["Sc", "4e", 0, 0.6081, 0.25], ["Si", "8f", 0.2095, 0.0848, 0.7636], ["O", "8f", 0.1195, 0.4293, 0.1404], ["O", "8f", 0.1447, 0.2454, 0.7072], ["O", "8f", 0.1505, 0.0075, 0.989]], "relaxed_in": "r²SCAN", "starting_structure": "a guess, made by putting other elements into another crystal's structure, and relaxing or resizing it with learned potentials"}, "ground_state": {"method": "r²SCAN", "program": "dft", "energy_above_hull_meV_per_atom": 6, "band_gap_eV": 3.49, "magnetic_order": "none"}, "notes_on_the_results": {"notes": ["With 2% less and more volume (steps of 0.02 in ln V), and the shape and atoms relaxed, the pressure changes by +2.52 and −2.33 GPa, which is a bulk modulus of 121 GPa. Each 1% of volume changes a by 0.42%, b by 0.30% and c by 0.37%, and the angles too.", "The r²SCAN gap changes by +72 meV when squeezed and by −72 meV when stretched, so dE/d ln V is −3.59 eV and dE/dP is 29.6 meV per GPa.", "The least direct gap changes by +57 meV when squeezed and by −55 meV when stretched, so its dE/d ln V is −2.81 eV and its dE/dP is 23.2 meV per GPa."]}, "run_times": {"this_property": ["r²SCAN relaxation in a fixed cell, 7 runs (20 atoms, 168 k-points): from 10 s (3 steps) to 25 s (6 steps) on 16 vCPUs (AMD EPYC), summing to 2.2 min.", "r²SCAN single point with band energies, 3 runs (20 atoms, bands at 58 k-points): from 7 s (40 k-points) to 10 s (45 k-points) on 16 vCPUs, summing to 26 s.", "Together these used 43 vCPU-minutes."]}}